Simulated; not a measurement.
{"formula": "PtV2S6", "space_group": "C2/m", "property": "relaxed structure and formation energy", "method": {"name": "r²SCAN+rVV10", "program": "dft", "known_error": "On layered crystals in our tests, it missed measured formation enthalpies by 0.08 eV per atom and volumes by 1.9% on average. Its competing phases and elements may have used any of our builds. Put on one zero, their energies agreed within 0.13 meV per atom in nine of ten, but about one magnetic run in fifty ended in another state."}, "notes": ["A learned potential took the relaxation's first steps, and DFT finished it. No distortion of lower symmetry was looked for, except any that an order of spins or orbitals brings, so the crystal may be unstable against one.", "The values with spin–orbit coupling rest on a further run, with no atom moved and the spins started along c. All the others leave it out.", "The hull is built from a list of measured and predicted phases of these elements, in the same method. Most of those were relaxed by a learned potential and then loosely by DFT, which in a few left the potential's cell as it was.", "In our tests the cohesive energies of 22 transition metals missed by 0.4 eV per atom on average, and a compound carries its elements' errors in proportion.", "The states at the Fermi level are averaged over about 0.1 eV.", "A label such as S1 counts that element's sites, in the structure's order.", "The formation energy is relative to fcc Pt, bcc V and orthorhombic S₈.", "Our list of phases has no other structure of this formula, so none was compared.", "Without a U, r²SCAN+rVV10 can turn an insulating sulfide or selenide with moments into a metal, as r²SCAN did GaV₄S₈ in our tests, though most such metals had no gap in HSE06 either.", "r²SCAN+rVV10 can give a metal moments that are too large, or that the real one lacks, and can choose the wrong order."], "structure": {"cell": {"a": 12.336, "b": 3.363, "c": 8.059, "beta": 104.21}, "sites": [["Pt", "2a", 0, 0, 0], ["V", "4i", 0.3195, 0, 0.6447], ["S", "4i", 0.0372, 0, 0.3039], ["S", "4i", 0.3147, 0, 0.357], ["S", "4i", 0.3603, 0, 0.9573]], "relaxed_in": "r²SCAN+rVV10", "before_relaxation": {"source": "a calculated one from the Alexandria database", "space_group": "C2/m", "cell": {"a": 13.303, "b": 3.349, "c": 8.433, "beta": 109.1}, "sites": [["Pt", "2a", 0, 0, 0], ["V", "4i", 0.32, 0, 0.6453], ["S", "4i", 0.043, 0, 0.2991], ["S", "4i", 0.3084, 0, 0.365], ["S", "4i", 0.3653, 0, 0.9496]]}}, "values": {"formation_energy_eV_per_atom": -0.807, "energy_above_hull_meV_per_atom": 50, "cohesive_energy_eV_per_atom": 4.64, "band_gap_eV": 0.0, "states_at_fermi_level_per_eV_per_atom": 0.18, "unenhanced_sommerfeld_coefficient_mJ_per_K2_per_mol_of_atoms": 0.43, "density_g_per_cm3": 5.01, "volume_Å3_per_atom": 18.01, "magnetic_order": "antiferromagnetic", "kind_of_order_is_decided_in_this_method": true, "net_moment_μB_per_formula_unit": 0.0, "formation_energy_with_spin_orbit_eV_per_atom": -0.809, "band_gap_with_spin_orbit_eV": 0.0, "states_at_fermi_level_with_spin_orbit_per_eV_per_atom": 0.19, "dimensions_of_bonding": 2, "is_polar": false, "nearest_neighbours_Å": {"V–S": 2.3, "Pt–S": 2.37}, "neighbours": {"Pt": "6 S (4 at 2.37 and 2 at 2.38 Å) [PtS₆ octahedron, angles 84 to 96°]", "V": "6 S at 2.30 to 2.44 Å and 2 V at 3.04 Å [VS₆ octahedron, angles 82 to 99°]", "S1": "1 Pt at 2.38 Å and 2 V at 2.40 Å", "S2": "3 V (1 at 2.30 and 2 at 2.36 Å)", "S3": "2 Pt at 2.37 Å and 1 V at 2.44 Å"}, "shortest_distances_of_other_pairs_Å": {"Pt–Pt": 3.36, "Pt–V": 3.59}, "lowest_mixture_of_other_formulas": [{"formula": "V5S8", "space_group": "C2/m", "share_of_atoms": 0.481, "formation_energy_eV_per_atom": -1.218, "structure_is_from": "the Materials Project"}, {"formula": "PtS2", "space_group": "P-3m1", "share_of_atoms": 0.333, "formation_energy_eV_per_atom": -0.444, "structure_is_from": "the Materials Project"}, {"formula": "VS4", "space_group": "C2/c", "share_of_atoms": 0.185, "formation_energy_eV_per_atom": -0.661, "structure_is_from": "the Materials Project"}], "energy_above_that_mixture_meV_per_atom": 50}, "notes_on_the_results": {"notes": ["Through its 6 S, Pt shares edges with 2 Pt and 4 V. Through its 6 S, V shares edges with 2 Pt and 4 V.", "The strongest bonds, judged by their lengths, form layers, and the shortest contact between those is S–S at 3.33 Å.", "It has no gap, as the valence and conduction bands overlap, by at least 0.31 eV.", "With spin–orbit coupling it has no gap, as the valence and conduction bands overlap by at least 0.30 eV. Without it there is none, as they overlap by at least 0.31 eV. The two overlaps come from different k-points, so a change in them needn't all be the coupling's."]}, "run_times": {"relaxation_and_ground_state": ["The learned potential PET-OMat, first guess at the structure, which DFT may not use (9 atoms): 11 s on 4 vCPUs (AMD EPYC).", "r²SCAN+rVV10 single point, 2 runs (9 atoms): 19 s (60 k-points, spin-polarised) and 19 s (225 k-points, light settings) on 4 vCPUs (Intel Xeon).", "r²SCAN+rVV10 single point, 25 runs (spin-polarised, light settings): from 6 s (9 atoms, 225 k-points) to 54 s (36 atoms, 72 k-points) on 16 vCPUs, summing to 7.1 min.", "r²SCAN+rVV10 relaxation, 6 runs (spin-polarised): from 14 s (9 atoms, 240 k-points, 5 steps) to 32 s (9 atoms, 225 k-points, 9 steps) on 16 vCPUs, summing to 2.4 min.", "r²SCAN+rVV10 single point with band energies, 2 runs (18 atoms, 320 k-points, spin-polarised): 30 s (bands at 20 k-points) and 39 s (bands at 203 k-points) on 16 vCPUs (AMD EPYC).", "r²SCAN+rVV10 single point with density of states (18 atoms, 100 k-points, 800-point k-mesh for the density of states, spin-polarised): 27 s on 16 vCPUs (AMD EPYC).", "r²SCAN+rVV10+SOC single point with density of states (18 atoms, 100 k-points, 800-point k-mesh for the density of states): 82 s on 16 vCPUs (AMD EPYC).", "r²SCAN+rVV10+SOC single point with band energies (18 atoms, 100 k-points, bands at 13 k-points): 33 s on 16 vCPUs (AMD EPYC).", "Together these used 3.5 vCPU-hours."]}}